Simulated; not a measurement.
{"formula": "Y6Al2C", "space_group": "Fm-3m", "property": "relaxed structure and formation energy", "method": {"name": "r²SCAN", "program": "dft", "known_error": "On alloys and other crystals with few anions or none in our tests, it missed measured formation enthalpies by 0.05 eV per atom and volumes by 1.5% on average. Its competing phases and elements may have used one too. Put on one zero, their energies agreed within 0.13 meV per atom in nine of ten, but about one magnetic run in fifty ended in another state."}, "notes": ["A learned potential took the relaxation's first steps, and DFT finished it. No distortion of lower symmetry was looked for, except any that an order of spins or orbitals brings, so the crystal may be unstable against one.", "The hull is built from a list of measured and predicted phases of these elements, in the same method. Most of those were relaxed by a learned potential and then loosely by DFT, which in a few left the potential's cell as it was.", "In our tests the cohesive energies of 22 transition metals missed by 0.4 eV per atom on average, and a compound carries its elements' errors in proportion.", "The states at the Fermi level are averaged over about 0.1 eV.", "Our list of phases has no other structure of this formula, so none was compared."], "structure": {"cell": {"a": 9.706}, "sites": [["Y", "24e", 0.2458, 0, 0], ["Al", "8c", 0.25, 0.25, 0.25], ["C", "4a", 0, 0, 0]], "relaxed_in": "r²SCAN", "before_relaxation": {"source": "a calculated one from the Alexandria database", "space_group": "Fm-3m", "cell": {"a": 9.715}, "sites": [["Y", "24e", 0.2461, 0, 0], ["Al", "8c", 0.25, 0.25, 0.25], ["C", "4a", 0, 0, 0]]}}, "values": {"formation_energy_eV_per_atom": -0.379, "energy_above_hull_meV_per_atom": 30, "cohesive_energy_eV_per_atom": 4.77, "band_gap_eV": 0.0, "states_at_fermi_level_per_eV_per_atom": 0.76, "unenhanced_sommerfeld_coefficient_mJ_per_K2_per_mol_of_atoms": 1.79, "density_g_per_cm3": 4.35, "volume_Å3_per_atom": 25.4, "magnetic_order": "none", "dimensions_of_bonding": 3, "is_polar": false, "nearest_neighbours_Å": {"Y–C": 2.39, "Y–Al": 3.43}, "neighbours": {"Y": "1 C at 2.39 Å, 8 Y (4 at 3.37 and 4 at 3.49 Å) and 4 Al at 3.43 Å", "Al": "12 Y at 3.43 Å [cuboctahedron]", "C": "6 Y at 2.39 Å [CY₆ octahedron]"}, "lowest_mixture_of_other_formulas": [{"formula": "Y3AlC", "space_group": "Pm-3m", "share_of_atoms": 0.556, "formation_energy_eV_per_atom": -0.534, "structure_is_from": "the Materials Project"}, {"formula": "Y2Al", "space_group": "Pnma", "share_of_atoms": 0.333, "formation_energy_eV_per_atom": -0.336, "structure_is_from": "the Materials Project"}, {"formula": "Y", "share_of_atoms": 0.111}], "energy_above_that_mixture_meV_per_atom": 30}, "notes_on_the_results": {"notes": ["The formation energy is relative to hcp Y (ferromagnetic in r²SCAN, unlike the real metal; the moments lower it by about 40 meV per atom), fcc Al and graphite.", "The relaxed crystal is itself among the listed phases, one from Alexandria.", "No lower state came from starting with parallel spins. The first, coarse run had moments, which died in the relaxation."]}, "run_times": {"relaxation_and_ground_state": ["The learned potential PET-MAD, first guess at the structure, which DFT may not use (9 atoms): 9 s on 4 vCPUs (Intel Xeon).", "r²SCAN single point, 5 runs (9 atoms): from 6 s (5×5×5 k-mesh, light settings) to 15 s (4×4×4 k-mesh, spin-polarised) on 4 vCPUs (AMD EPYC), summing to 47 s.", "r²SCAN relaxation (9 atoms, 6×6×6 k-mesh, spin-polarised, 4 steps): 17 s on 16 vCPUs (AMD EPYC).", "r²SCAN single point with band energies (9 atoms, 6×6×6 k-mesh, bands at 45 k-points): 9 s on 4 vCPUs (AMD EPYC).", "Together these used 8.9 vCPU-minutes."]}}